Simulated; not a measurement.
{"formula": "Y2VO4(AsO4)", "space_group": "I-4m2", "property": "large polarons", "method": {"name": "r²SCAN, by Fröhlich's model and Feynman's solution of it, from the band masses, the Born charges and the vibrations at Γ", "program": "dft", "known_error": "In our tests on six simple semiconductors and halides, the electrons' coupling lay within 20% of the value that follows from measurements in five (listed by Devreese, arXiv:cond-mat/0004497) and was half of it in CuCl (whose measured phonon we took from memory), and holes, edges of d or f bands and compounds of Pb, Bi or Po weren't tested."}, "notes": ["Spin–orbit coupling is left out. Where an edge is made of the levels of As, other than s levels, it can change that carrier's mass severalfold, and the other values change with the mass.", "Masses are in electron masses, at the polar phonons' energy from each band edge, and α is the Fröhlich coupling. The model leaves out short-range forces, which can trap a carrier whatever its α.", "The remaining notes are on the crystal's structure and ground state.", "In our tests on thirteen oxides of pentavalent V, the gap in r²SCAN was from 13% narrower than the measured one to 30% wider, and more often wider."], "caution": "Some of these results are doubtful; see the notes after them.", "structure": {"cell": {"a": 7.099, "c": 6.291}, "sites": [["Y", "2a", 0, 0, 0], ["Y", "2c", 0, 0.5, 0.25], ["V", "2b", 0, 0, 0.5], ["As", "2d", 0, 0.5, 0.75], ["O", "8i", 0.1837, 0, 0.6747], ["O", "8i", 0.3187, 0, 0.0765]], "relaxed_in": "r²SCAN", "starting_structure": "a calculated one, made by putting other elements into a structure from the Materials Project or the Crystallography Open Database and relaxing it with the learned potential PET-OMat"}, "values": {"electron_frohlich_coupling": 3.95, "electron_polaron_binding_meV": 276, "electron_polaron_mass_m_e": 5.8, "hole_frohlich_coupling": 5.66, "hole_polaron_binding_meV": null, "hole_polaron_mass_m_e": null, "mean_longitudinal_polar_phonon_meV": 66}, "ground_state": {"method": "r²SCAN", "program": "dft", "energy_above_hull_meV_per_atom": 0, "magnetic_order": "none"}, "notes_on_the_results": {"notes": ["ε∞ is 3.65 and ε₀ is 10.2, and 1/ε∞ − 1/ε₀, as a mean over directions, is 0.176. The longitudinal polar modes that screen most lie between 36 and 117 meV. One mean stands for them only roughly.", "Electrons, at Γ: the conductivity mass is 2.3, and α uses ⟨√m⟩² = 2.3. Summed over the polar modes, α is 3.95, and with a mean phonon of 66 meV the length √(ħ/2mω) is 5.0 Å. The polaron is bound by 276 meV, and its mass is 5.8. So heavy a carrier, with so short a length, may really be a small polaron, which this model doesn't describe.", "Holes, at Γ: the conductivity mass is 4.1, and α uses ⟨√m⟩² = 4.8. Summed over the polar modes, α is 5.66, and with a mean phonon of 66 meV the length √(ħ/2mω) is 3.5 Å. The polaron is bound by 415 meV, and its mass is 73. With the band's anisotropy, the coupling is taken to add to the polaron's mass as α = 7.27 would in a round band. By direction and band, the masses run from about 2.6 to 14 or more, so one mass stands for them only roughly. The polaron's binding and mass count as no value, since so strongly coupled a carrier may well trap itself and hop, which a large polaron's model doesn't describe."]}, "run_times": {"this_property": ["r²SCAN DFPT Γ-point phonons, permittivity and Born charges with their ground state (12 atoms, 4×4×4 k-mesh, further k-points of its own for the field's response): 21 s on 16 vCPUs (AMD EPYC).", "r²SCAN single point with band energies (12 atoms, 4×4×4 k-mesh, bands at 49 k-points): 15 s on 4 vCPUs (AMD EPYC).", "Together these used 6.6 vCPU-minutes."]}}